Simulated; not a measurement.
{"formula": "C12H16O7", "space_group": "P-1", "property": "relaxed structure and formation energy", "method": {"name": "r²SCAN+rVV10", "program": "dft", "known_error": "On molecular and organic crystals with hydrogen in our tests, none with a Hubbard U, it put 14 formation energies 0.1 eV per atom below their measured enthalpies, and made volumes 5% too small, on average. Its competing phases and elements may have used any of our builds. Put on one zero, their energies agreed within 0.13 meV per atom in nine of ten, but about one magnetic run in fifty ended in another state."}, "notes": ["The hull is built from a list of measured and predicted phases of these elements, in the same method. Most of those were relaxed by a learned potential and then loosely by DFT, which in a few left the potential's cell as it was.", "The formation energy leaves out zero-point energy, which matters with so much hydrogen.", "The cohesive energy is relative to free atoms, and not to free molecules.", "An organic compound can lie far above the hull and still keep, since its bonds change only over high barriers.", "The groups are judged by their atoms' distances, and leave out bonds to metals.", "A label such as C1 counts that element's sites, in the structure's order.", "The formation energy is relative to graphite, H₂ molecules and O₂ molecules.", "Our list of phases has no other structure of this formula, so none was compared.", "In a crystal of molecules, the gap in r²SCAN+rVV10 was typically 35 to 45% narrower than by G₀W₀ in our tests."], "structure": {"cell": {"a": 8.037, "b": 8.669, "c": 10.052, "alpha": 69.32, "beta": 77.13, "gamma": 68.93}, "sites": [["C", "2i", 0.048, 0.2214, 0.0566], ["C", "2i", 0.0502, 0.9236, 0.712], ["C", "2i", 0.0866, 0.7138, 0.0501], ["C", "2i", 0.1422, 0.7251, 0.753], ["C", "2i", 0.1816, 0.647, 0.6321], ["C", "2i", 0.1785, 0.0311, 0.6492], ["C", "2i", 0.2369, 0.2108, 0.9901], ["C", "2i", 0.2683, 0.2313, 0.4414], ["C", "2i", 0.2767, 0.6987, 0.9736], ["C", "2i", 0.3109, 0.6748, 0.3931], ["C", "2i", 0.3106, 0.6674, 0.8307], ["C", "2i", 0.4196, 0.7804, 0.2835], ["H", "2i", 0.0455, 0.041, 0.364], ["H", "2i", 0.0495, 0.8031, 0.1133], ["H", "2i", 0.077, 0.5882, 0.1216], ["H", "2i", 0.1854, 0.6898, 0.3574], ["H", "2i", 0.2388, 0.3366, 0.9145], ["H", "2i", 0.2296, 0.2938, 0.3336], ["H", "2i", 0.2844, 0.1167, 0.9306], ["H", "2i", 0.248, 0.3269, 0.4951], ["H", "2i", 0.3247, 0.1738, 0.0722], ["H", "2i", 0.3035, 0.8221, 0.9474], ["H", "2i", 0.3482, 0.9186, 0.2617], ["H", "2i", 0.3782, 0.5993, 0.0405], ["H", "2i", 0.3855, 0.5371, 0.4253], ["H", "2i", 0.407, 0.1479, 0.4402], ["H", "2i", 0.4434, 0.7481, 0.1841], ["H", "2i", 0.4513, 0.2457, 0.6817], ["O", "2i", 0.0396, 0.0535, 0.1551], ["O", "2i", 0.0073, 0.6675, 0.8548], ["O", "2i", 0.1444, 0.5204, 0.6412], ["O", "2i", 0.1493, 0.1277, 0.5153], ["O", "2i", 0.2647, 0.7362, 0.5183], ["O", "2i", 0.2924, 0.0279, 0.7118], ["O", "2i", 0.4582, 0.6008, 0.7776]], "relaxed_in": "r²SCAN+rVV10", "before_relaxation": {"source": "a measured one from the Crystallography Open Database", "space_group": "P-1", "cell": {"a": 8.405, "b": 9.044, "c": 10.192, "alpha": 69.55, "beta": 76.8, "gamma": 71.6}, "sites": [["C", "2i", 0.0298, 0.2249, 0.0577], ["C", "2i", 0.0708, 0.9111, 0.7089], ["C", "2i", 0.0986, 0.7157, 0.0454], ["C", "2i", 0.1501, 0.7234, 0.7507], ["C", "2i", 0.1844, 0.648, 0.6306], ["C", "2i", 0.1952, 0.0174, 0.6437], ["C", "2i", 0.211, 0.2151, 0.9892], ["C", "2i", 0.2701, 0.2283, 0.4438], ["C", "2i", 0.281, 0.6988, 0.9678], ["C", "2i", 0.3064, 0.6815, 0.39], ["C", "2i", 0.3095, 0.6662, 0.8271], ["C", "2i", 0.4025, 0.7911, 0.2781], ["H", "2i", 0.0126, 0.0594, 0.3553], ["H", "2i", 0.0745, 0.7922, 0.0989], ["H", "2i", 0.0886, 0.6106, 0.1115], ["H", "2i", 0.2057, 0.6843, 0.357], ["H", "2i", 0.2189, 0.3196, 0.9236], ["H", "2i", 0.225, 0.3049, 0.36], ["H", "2i", 0.2467, 0.1346, 0.9399], ["H", "2i", 0.2787, 0.2863, 0.5037], ["H", "2i", 0.2824, 0.185, 0.0606], ["H", "2i", 0.3125, 0.7985, 0.9524], ["H", "2i", 0.3343, 0.9018, 0.2584], ["H", "2i", 0.3563, 0.6105, 0.0291], ["H", "2i", 0.376, 0.5698, 0.4137], ["H", "2i", 0.3803, 0.1637, 0.4181], ["H", "2i", 0.4304, 0.7586, 0.1937], ["H", "2i", 0.4954, 0.2168, 0.6898], ["O", "2i", 0.0146, 0.0661, 0.1575], ["O", "2i", 0.017, 0.6675, 0.8542], ["O", "2i", 0.1489, 0.5261, 0.6408], ["O", "2i", 0.158, 0.1213, 0.5193], ["O", "2i", 0.2595, 0.7402, 0.5147], ["O", "2i", 0.3121, 0.0067, 0.6992], ["O", "2i", 0.4453, 0.5961, 0.7765]]}}, "values": {"formation_energy_eV_per_atom": -0.431, "energy_above_hull_meV_per_atom": 227, "cohesive_energy_eV_per_atom": 4.71, "band_gap_eV": 3.77, "gap_is_direct": false, "least_direct_gap_eV": 3.8, "density_g_per_cm3": 1.49, "volume_Å3_per_atom": 8.68, "magnetic_order": "none", "covalent_groups_of_non_metals_per_formula_unit": {"C12H16O7": 1}, "dimensions_of_bonding": 0, "is_polar": false, "nearest_neighbours_Å": {"C–H": 1.09, "C–O": 1.21}, "neighbours": {"C1": "2 O at 1.43 and 1.46 Å and 2 C at 1.50 and 1.51 Å", "C2": "1 H at 1.09 Å, 1 O at 1.41 Å and 2 C at 1.52 and 1.55 Å", "C3 and C9": "2 H at 1.09 to 1.10 Å (107 to 108° apart) and 2 C at 1.50 to 1.53 Å (C–C–C 111 to 116°)", "C4": "1 O at 1.42 Å and 3 C (1 at 1.51 and 2 at 1.55 Å)", "C5 and C6": "2 O at 1.21 to 1.33 Å (125 to 126° apart) and 1 C at 1.51 to 1.52 Å", "C7 and C12": "3 H at 1.09 Å and 1 C at 1.50 Å", "C8": "3 H at 1.09 Å and 1 O at 1.45 Å", "C10": "2 H at 1.09 Å (108° apart), 1 O at 1.46 Å and 1 C at 1.50 Å (O–C–C 107°)", "C11": "1 O at 1.21 Å and 2 C at 1.50 and 1.55 Å", "H1, H2, H3, H4, H5, H6, H7, H8, H9, H10, H11, H12, H13, H14, H15 and H16": "1 C at 1.09 to 1.10 Å", "O1, O2, O4 and O5": "2 C at 1.33 to 1.46 Å (104 to 116° apart)", "O3, O6 and O7": "1 C at 1.21 Å"}, "lowest_mixture_of_other_formulas": [{"formula": "H2O", "space_group": "R-3", "share_of_atoms": 0.6, "formation_energy_eV_per_atom": -1.067, "structure_is_from": "the Materials Project"}, {"formula": "C", "share_of_atoms": 0.329}, {"formula": "CH4", "space_group": "I-43m", "share_of_atoms": 0.071, "formation_energy_eV_per_atom": -0.258, "structure_is_from": "the Materials Project"}], "energy_above_that_mixture_meV_per_atom": 227}, "measured": ["Measured at an unlisted temperature: a = 8.405 Å, b = 9.044 Å, c = 10.192 Å, α = 69.55°, β = 76.80° and γ = 71.60° (Hodgson et al., Journal of the Chemical Society, Perkin Transactions 1, 2000; COD 7213401). The relaxed volume is 11.0% smaller. In the measured cell, the relaxed fractional coordinates put every atom but H within 0.27 Å of its measured place, and every H within 0.39 Å. A measured place of H is often rough, above all where it was found with X-rays, which hardly see H and put it too near the atom that it is bonded to."], "notes_on_the_results": {"notes": ["DFT reaches this structure both by itself and after a learned potential has taken the relaxation's first steps. No distortion of lower symmetry was looked for, except any that an order of spins or orbitals brings, so the crystal may be unstable against one.", "Its volume ends 11% smaller than in the measured structure from which it began. The calculation leaves out thermal and zero-point expansion.", "The strongest bonds, judged by their lengths, form separate C₁₂H₁₆O₇ groups, and the shortest contact between those is H–H at 2.29 Å. Between atoms other than H it is C–O at 3.01 Å.", "No moments survive from a start with parallel spins.", "The band gap is indirect, from the zone-boundary point k = (0.5, 0, 0.5) to Γ. The least direct gap lies at Γ. Here k is in the reciprocal axes of the conventional cell."]}, "run_times": {"relaxation_and_ground_state": ["The learned potential PET-MAD, first guess at the structure, which DFT may not use (70 atoms): 55 s on 4 vCPUs (Intel Xeon).", "r²SCAN+rVV10 single point, 2 runs (70 atoms, 18 k-points, spin-polarised): 10 to 16 s each on 16 vCPUs.", "r²SCAN+rVV10 relaxation, 5 runs (70 atoms): from 11 s (12 k-points, 2 steps) to 53 s (18 k-points, 14 steps) on 16 vCPUs (Intel Xeon), summing to 2.9 min.", "r²SCAN+rVV10 single point with band energies, 2 runs (70 atoms, 18 k-points): 20 s (bands at 30 k-points) and 56 s (bands at 97 k-points) on 16 vCPUs (Intel Xeon).", "Together these used 78 vCPU-minutes."]}}